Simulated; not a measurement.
{"formula": "AuSb3", "space_group": "R-3m", "property": "plasma frequency and Fermi velocity", "method": {"name": "r²SCAN+rVV10", "program": "The DFT code and BoltzTraP2 26.3.1", "known_error": "In our tests on 28 metals, its plasma frequencies missed the measured ones by 13% in the median and were mostly too high, most of all in the magnets Fe and FeSn, at 1.7 and 2.6 times the measured."}, "notes": ["BoltzTraP2 interpolated the bands from 213 irreducible k-points. The sums over the Fermi surface are at 300 K, without spin–orbit coupling. The plasma frequency is Drude's, unscreened. All electrons are taken to have one mean free path λ, which isn't calculated. Correlations that make electrons heavier are left out."], "structure": {"cell": {"a": 4.166, "c": 20.38}, "sites": [["Au", "3a", 0, 0, 0], ["Sb", "3b", 0, 0, 0.5], ["Sb", "6c", 0, 0, 0.259]], "relaxed_in": "r²SCAN+rVV10", "starting_structure": "a calculated one from the Alexandria database"}, "values": {"plasma_frequency_eV": 8.81, "rms_fermi_velocity_1e5_m_per_s": 12.9, "resistivity_times_mean_free_path_1e-16_ohm_m2": 8.81, "lowest_plasma_frequency_eV": 8.6, "highest_plasma_frequency_eV": 9.21, "resistivity_times_mean_free_path_along_best_axis_1e-16_ohm_m2": 8.35, "resistivity_times_mean_free_path_along_worst_axis_1e-16_ohm_m2": 9.06}, "ground_state": {"method": "r²SCAN+rVV10", "program": "dft", "energy_above_hull_meV_per_atom": 43, "magnetic_order": "none"}, "notes_on_the_results": {"notes": ["The plasma frequency is 8.60 eV in the ab plane and 9.21 along c, with a root mean square of 8.81. On their own k-mesh, these sums have 0.46 states per eV and atom at the Fermi level.", "The resistivity times λ is 9.06 × 10⁻¹⁶ Ω m² in the ab plane and 8.35 along c, with a harmonic mean of 8.81."]}, "run_times": {"this_property": ["r²SCAN+rVV10 single point with band energies, 3 runs (4 atoms, 500 k-points): from 14 s (bands at 98 k-points) to 26 s (bands at 320 k-points) on 4 vCPUs (Intel Xeon), summing to 61 s.", "BoltzTraP2, band interpolation and Boltzmann transport, 2 runs (4 atoms, 4 bands): 10 s (98 irreducible k-points) and 11 s (213 irreducible k-points) on 4 vCPUs (Intel Xeon).", "Together these used 5.5 vCPU-minutes."]}}